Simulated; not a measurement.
{"formula": "Li2UMoO6", "space_group": "P1", "property": "magnetic ordering temperature, exchange couplings and magnons", "method": {"name": "r²SCAN+U (U = 1 eV on uranium and 2.7 eV on Mo) fit to collinear orders' energies, with a classical Monte Carlo", "program": "The DFT code and UppASD 6.0.2", "known_error": "On oxides and fluorides with a U it was mostly too low, and came within a quarter of the measured ordering temperature for 7 of 9 in our first test but only 1 of 11 in a second, where it gave 0.1 to 2 times the measured one, and it was far too high for a ferromagnetic iodide."}, "notes": ["These values belong to the calculated collinear order, which may well not be the real one, and another order would have others.", "The couplings are from the energies of collinear orders, with the relaxed crystal held. 21 runs were made, in cells of up to 40 atoms. The k-meshes have 24 to 48 points.", "The magnons are from linear spin-wave theory without anisotropy.", "The Curie–Weiss temperature is much rougher than an ordering temperature, and can have the wrong sign where couplings compete.", "A coupling's neighbours are the number of such pairs that an atom of its first site has, on average.", "With the same couplings, quantum spins S would have mean-field and Curie–Weiss temperatures (S + 1)/S times as large as these classical ones.", "With a U the couplings and magnons may still be too strong. Classical spins order too low, which can hide that in the temperature.", "The values leave out spin–orbit coupling.", "The remaining notes are on the crystal's structure and ground state.", "The gap in r²SCAN+U may be too narrow, but a U on Mo or W can also open a gap in a crystal that is really a metal.", "r²SCAN+U can choose the wrong magnetic order, or give one to a crystal that really has none.", "With a U, an order of the d orbitals can distort a crystal far more than it really does."], "caution": "The crystal's structure or ground state is in some doubt; see the notes after the results.", "structure": {"cell": {"a": 5.224, "b": 5.267, "c": 5.624, "alpha": 62.84, "beta": 62.4, "gamma": 60.31}, "sites": [["Li", "1a", 0, 0, 0], ["Li", "1a", 0.487, 0.5076, 0.5069], ["U", "1a", 0.2745, 0.2844, 0.1584], ["Mo", "1a", 0.7739, 0.7887, 0.6562], ["O", "1a", 0.0445, 0.3961, 0.8948], ["O", "1a", 0.1538, 0.89, 0.3919], ["O", "1a", 0.4003, 0.6747, 0.8813], ["O", "1a", 0.5358, 0.1775, 0.3913], ["O", "1a", 0.6736, 0.0408, 0.8859], ["O", "1a", 0.88, 0.5613, 0.3941]], "relaxed_in": "r²SCAN+U (U = 1 eV on uranium and 2.7 eV on Mo)", "starting_structure": "a calculated one from the Alexandria database"}, "values": {"neel_temperature_K": 37, "mean_field_temperature_K": 50, "curie_weiss_temperature_K": 46, "model_keeps_the_order": true, "magnon_bandwidth_meV": 21, "fastest_magnon_speed_km_per_s": 2.2, "slowest_magnon_speed_km_per_s": 0.79, "mean_spins_with_what_they_induce_μB": {"Mo": 2.0}, "chief_couplings": [{"pair": "Mo–Mo", "distance_Å": 5.22, "neighbours": 2, "spins": "opposed", "J_meV": 0.26}, {"pair": "Mo–Mo", "distance_Å": 5.27, "neighbours": 2, "spins": "parallel", "J_meV": 1.11}, {"pair": "Mo–Mo", "distance_Å": 5.27, "neighbours": 2, "spins": "opposed", "J_meV": 0.27}, {"pair": "Mo–Mo", "distance_Å": 5.63, "neighbours": 2, "spins": "parallel", "J_meV": 1.45}, {"pair": "Mo–Mo", "distance_Å": 5.63, "neighbours": 2, "spins": "opposed", "J_meV": -1.02}, {"pair": "Mo–Mo", "distance_Å": 5.69, "neighbours": 2, "spins": "opposed", "J_meV": 0.27}, {"pair": "Mo–Mo", "distance_Å": 7.7, "neighbours": 2, "spins": "parallel", "J_meV": 2.65}, {"pair": "Mo–Mo", "distance_Å": 7.72, "neighbours": 2, "spins": "parallel", "J_meV": 0.98}, {"pair": "Mo–Mo", "distance_Å": 9.08, "neighbours": 2, "spins": "parallel", "J_meV": 0.0}]}, "ground_state": {"method": "r²SCAN+U", "program": "dft", "energy_above_hull_meV_per_atom": 93, "magnetic_order": "antiferromagnetic", "kind_of_order_is_decided_in_this_method": false}, "notes_on_the_results": {"notes": ["They are fitted to E = −Σ J e·e over pairs of unit vectors, so a positive J favours parallel spins. There are 10 couplings, out to 9.3 Å, which take in those of longer bonds. Of the couplings, 1 is too small to tell from none, and taken as none. The fit has no separate term for 5 bonds within that reach, the shortest at 7.72 Å, so their couplings are either missing or taken in by others. The fit misses the energies by 0.00 meV per spin, where those energies span 12 meV per spin.", "All of one atom's couplings add up to: Mo +12.8 meV. In such a sum each counts as positive where it favours this order. In the model, parallel spins lie 0.45 meV per spin above this order, with the structure held.", "In the model this order is stable against every small turn, so no spiral, canting or other order lies lower.", "The remaining notes are on the crystal's structure and ground state.", "The crystal's relaxation began in space group R3 with 10 atoms in the primitive cell, and didn't keep that symmetry.", "Started from a learned potential's guess instead, DFT relaxes the crystal into another form, with space group R-3 and 11.46 Å³ per atom, which is 5 meV per atom lower.", "The magnetic order is undecided, since the lowest states are too close to rank with confidence."]}, "run_times": {"this_property": ["r²SCAN+U single point, 21 runs (spin-polarised): from 44 s (20 atoms, 48 k-points) to 2.4 min (40 atoms, 3×3×3 k-mesh) on 16 vCPUs (Intel Xeon), summing to 34 min.", "UppASD, classical Heisenberg Monte Carlo temperature scan with the model's ground state and spin waves (2 spins and 18 couplings per cell, supercells of some thousands of spins): 18 s on 16 vCPUs (AMD EPYC).", "Together these used 9.1 vCPU-hours."]}}